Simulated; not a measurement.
{"material": "amorphous InPO₄ on GaN", "family": "amorphous insulators on GaN and silicon carbide", "design": {"channel": "GaN", "host": "P", "guest": "In", "share": 0.5, "nitrogen": 0}, "what": "one periodic stack of amorphous InPO₄ and GaN(0001), with two interfaces", "formula": "Ga120In20H18N120O89P20", "method": "Quenched from the melt with the learned potential PET-MAD, and partly relaxed in r²SCAN with the channel's inner planes held. The barriers use this stack's line-up, HSE06 edges for the channel, and dielectric-dependent PBE0 edges for the vibrating glass. The channel is two mirrored halves, whose backs are capped with hydrogen and face each other across a gap.", "check_against_measurements": {"summary": "Barriers for holes were compared with 18 photoemission values from three groups, mostly of simple oxides on GaN. A change of insulator within one group's values was 0.63 eV off, against 1.03 eV for predicting no change, but among the metal oxides alone it was hardly better than predicting no change. Barriers for electrons failed the same check (1.6 eV off, no better than no change), and oxynitrides, the interface's own dipole and the other properties are unchecked.", "properties": {"barrier for holes": {"bar": "missed, with an error in a change of 0.63 eV, where 0.5 was allowed and predicting no change gives 1.03", "least_change_taken_as_resolved": "0.65 eV"}}, "failed": {"barrier for electrons": "an error in a change of 1.63 eV, against a bar of 0.50 and 1.60 for predicting no change"}}, "known_limit": "Against 12 measured cases on GaN and SiC, ten of this method's conduction edges were within about 0.8 eV, as often high as low. MgO's was about 3 eV too low, and that of an oxide of Al and Ti 1.5 eV too high. So a change in the barrier for electrons between insulators was no better than predicting none.", "caveats": ["By our own rule, a cell is partly crystallised if its cations' strongest Bragg peak is over half a perfect crystal's. Glassy ones have 0.15 to 0.4 of it, and some lie between.", "The hybrid's gaps of these glasses can miss those of real films by about 2 eV either way. Silica's is 9.9 eV against a measured 8.9 (Afanas'ev and Stesmans, 2000), and MgO's barriers on GaN are 2.3 eV for holes and 0.1 for electrons, against a measured 1.2 and 2.8 (Supardan and colleagues, 2019)."], "quench_ps": 13.8, "partly_crystallised": false, "strongest_bragg_peak_of_the_cations": 0.244, "barriers_ev": {"electrons": 1.286, "holes": 1.553}, "r2scan_gap_at_one_k_point_ev": 1.033, "largest_force_left_ev_angstrom": 0.107, "structure_from_learned_potential": {"lattice_angstrom": [[9.567, 5.524, 0.0], [-9.567, 5.524, 0.0], [0.0, 0.0, 51.236]], "sites_fractional": [["Ga", 0.9929, 0.4986, 0.5472], ["Ga", 0.1827, 0.8328, 0.5479], ["Ga", 0.0058, 0.0023, 0.5465], ["Ga", 0.1723, 0.3428, 0.547], ["Ga", 0.3353, 0.6867, 0.5527], ["Ga", 0.3374, 0.1732, 0.5464], ["Ga", 0.5012, 0.5088, 0.5416], ["Ga", 0.6721, 0.841, 0.5472], ["Ga", 0.4798, 0.9899, 0.5535], ["Ga", 0.6681, 0.3373, 0.5466], ["Ga", 0.8396, 0.6723, 0.5486], ["Ga", 0.8326, 0.1667, 0.5468], ["N", 0.1601, 0.6563, 0.5346], ["N", 0.3357, 0.0099, 0.5342], ["N", 0.1702, 0.1741, 0.536], ["N", 0.3339, 0.508, 0.5347], ["N", 0.5063, 0.8402, 0.5367], ["N", 0.5022, 0.3411, 0.534], ["N", 0.6711, 0.6741, 0.5352], ["N", 0.8397, 0.0038, 0.5341], ["N", 0.6652, 0.1664, 0.5366], ["N", 0.8303, 0.5028, 0.5343], ["N", 0.0119, 0.8382, 0.536], ["N", 0.0007, 0.333, 0.5357], ["Ga", 0.1665, 0.6651, 0.4972], ["Ga", 0.3345, 0.0006, 0.4971], ["Ga", 0.1674, 0.1677, 0.4971], ["Ga", 0.3319, 0.5019, 0.4968], ["Ga", 0.4997, 0.8344, 0.4985], ["Ga", 0.5004, 0.3331, 0.496], ["Ga", 0.6691, 0.6693, 0.4966], ["Ga", 0.8339, 0.0006, 0.4965], ["Ga", 0.665, 0.1649, 0.4982], ["Ga", 0.8331, 0.5003, 0.4968], ["Ga", 0.0027, 0.8337, 0.4976], ["Ga", 0.9997, 0.3334, 0.4972], ["N", 0.0, 0.5, 0.4844], ["N", 0.1667, 0.8333, 0.4844], ["N", 0.0, 0.0, 0.4844], ["N", 0.1667, 0.3333, 0.4844], ["N", 0.3333, 0.6667, 0.4844], ["N", 0.3333, 0.1667, 0.4844], ["N", 0.5, 0.5, 0.4844], ["N", 0.6667, 0.8333, 0.4844], ["N", 0.5, 0.0, 0.4844], ["N", 0.6667, 0.3333, 0.4844], ["N", 0.8333, 0.6667, 0.4844], ["N", 0.8333, 0.1667, 0.4844], ["Ga", 0.0, 0.5, 0.4462], ["Ga", 0.1667, 0.8333, 0.4462], ["Ga", 0.0, 0.0, 0.4462], ["Ga", 0.1667, 0.3333, 0.4462], ["Ga", 0.3333, 0.6667, 0.4462], ["Ga", 0.3333, 0.1667, 0.4462], ["Ga", 0.5, 0.5, 0.4462], ["Ga", 0.6667, 0.8333, 0.4462], ["Ga", 0.5, 0.0, 0.4462], ["Ga", 0.6667, 0.3333, 0.4462], ["Ga", 0.8333, 0.6667, 0.4462], ["Ga", 0.8333, 0.1667, 0.4462], ["N", 0.1667, 0.6667, 0.4337], ["N", 0.3333, 1.0, 0.4337], ["N", 0.1667, 0.1667, 0.4337], ["N", 0.3333, 0.5, 0.4337], ["N", 0.5, 0.8333, 0.4337], ["N", 0.5, 0.3333, 0.4337], ["N", 0.6667, 0.6667, 0.4337], ["N", 0.8333, 1.0, 0.4337], ["N", 0.6667, 0.1667, 0.4337], ["N", 0.8333, 0.5, 0.4337], ["N", 0.0, 0.8333, 0.4337], ["N", 1.0, 0.3333, 0.4337], ["Ga", 0.1667, 0.6667, 0.3955], ["Ga", 0.3333, 1.0, 0.3955], ["Ga", 0.1667, 0.1667, 0.3955], ["Ga", 0.3333, 0.5, 0.3955], ["Ga", 0.5, 0.8333, 0.3955], ["Ga", 0.5, 0.3333, 0.3955], ["Ga", 0.6667, 0.6667, 0.3955], ["Ga", 0.8333, 1.0, 0.3955], ["Ga", 0.6667, 0.1667, 0.3955], ["Ga", 0.8333, 0.5, 0.3955], ["Ga", 0.0, 0.8333, 0.3955], ["Ga", 1.0, 0.3333, 0.3955], ["N", 0.0, 0.5, 0.383], ["N", 0.1667, 0.8333, 0.383], ["N", 0.0, 0.0, 0.383], ["N", 0.1667, 0.3333, 0.383], ["N", 0.3333, 0.6667, 0.383], ["N", 0.3333, 0.1667, 0.383], ["N", 0.5, 0.5, 0.383], ["N", 0.6667, 0.8333, 0.383], ["N", 0.5, 0.0, 0.383], ["N", 0.6667, 0.3333, 0.383], ["N", 0.8333, 0.6667, 0.383], ["N", 0.8333, 0.1667, 0.383], ["Ga", 0.0, 0.5, 0.3449], ["Ga", 0.1667, 0.8333, 0.3449], ["Ga", 0.0, 0.0, 0.3449], ["Ga", 0.1667, 0.3333, 0.3449], ["Ga", 0.3333, 0.6667, 0.3449], ["Ga", 0.3333, 0.1667, 0.3449], ["Ga", 0.5, 0.5, 0.3449], ["Ga", 0.6667, 0.8333, 0.3449], ["Ga", 0.5, 0.0, 0.3449], ["Ga", 0.6667, 0.3333, 0.3449], ["Ga", 0.8333, 0.6667, 0.3449], ["Ga", 0.8333, 0.1667, 0.3449], ["N", 0.1667, 0.6667, 0.3324], ["N", 0.3333, 1.0, 0.3324], ["N", 0.1667, 0.1667, 0.3324], ["N", 0.3333, 0.5, 0.3324], ["N", 0.5, 0.8333, 0.3324], ["N", 0.5, 0.3333, 0.3324], ["N", 0.6667, 0.6667, 0.3324], ["N", 0.8333, 1.0, 0.3324], ["N", 0.6667, 0.1667, 0.3324], ["N", 0.8333, 0.5, 0.3324], ["N", 0.0, 0.8333, 0.3324], ["N", 1.0, 0.3333, 0.3324], ["H", 0.3333, 1.0, 0.3125], ["H", 0.1667, 0.1667, 0.3125], ["H", 0.3333, 0.5, 0.3125], ["H", 0.5, 0.8333, 0.3125], ["H", 0.6667, 0.6667, 0.3125], ["H", 0.6667, 0.1667, 0.3125], ["H", 0.8333, 0.5, 0.3125], ["H", 0.0, 0.8333, 0.3125], ["H", 1.0, 0.3333, 0.3125], ["Ga", 0.0043, 0.5011, 0.9991], ["Ga", 0.1686, 0.8326, 0.9984], ["Ga", 0.0022, 0.9996, 0.0038], ["Ga", 0.1649, 0.3304, 0.0024], ["Ga", 0.3335, 0.6655, 0.9991], ["Ga", 0.3299, 0.1685, 0.0023], ["Ga", 0.5058, 0.505, 0.9997], ["Ga", 0.668, 0.8339, 0.0026], ["Ga", 0.5058, 0.0009, 0.0001], ["Ga", 0.6703, 0.3368, 0.9993], ["Ga", 0.835, 0.6669, 0.999], ["Ga", 0.8344, 0.1661, 0.0015], ["N", 0.1689, 0.668, 0.0123], ["N", 0.3373, 0.0021, 0.011], ["N", 0.1665, 0.1671, 0.0153], ["N", 0.3344, 0.4989, 0.0119], ["N", 0.499, 0.8322, 0.013], ["N", 0.5011, 0.3338, 0.0121], ["N", 0.6713, 0.6697, 0.0132], ["N", 0.8354, 0.0002, 0.0139], ["N", 0.6675, 0.1686, 0.0125], ["N", 0.8367, 0.5014, 0.0121], ["N", 0.003, 0.8319, 0.0126], ["N", 0.9993, 0.3328, 0.013], ["Ga", 0.1669, 0.6668, 0.0502], ["Ga", 0.3337, 0.9996, 0.0502], ["Ga", 0.1669, 0.1671, 0.0523], ["Ga", 0.3342, 0.5005, 0.0504], ["Ga", 0.4991, 0.8328, 0.0509], ["Ga", 0.5009, 0.3339, 0.0504], ["Ga", 0.6678, 0.6668, 0.0509], ["Ga", 0.8336, 0.0002, 0.0516], ["Ga", 0.6664, 0.1673, 0.0506], ["Ga", 0.8341, 0.5003, 0.0501], ["Ga", 0.0004, 0.8319, 0.0506], ["Ga", 0.9996, 0.3338, 0.0509], ["N", 0.0, 0.5, 0.0632], ["N", 0.1667, 0.8333, 0.0632], ["N", 0.0, 0.0, 0.0632], ["N", 0.1667, 0.3333, 0.0632], ["N", 0.3333, 0.6667, 0.0632], ["N", 0.3333, 0.1667, 0.0632], ["N", 0.5, 0.5, 0.0632], ["N", 0.6667, 0.8333, 0.0632], ["N", 0.5, 0.0, 0.0632], ["N", 0.6667, 0.3333, 0.0632], ["N", 0.8333, 0.6667, 0.0632], ["N", 0.8333, 0.1667, 0.0632], ["Ga", 0.0, 0.5, 0.1014], ["Ga", 0.1667, 0.8333, 0.1014], ["Ga", 0.0, 0.0, 0.1014], ["Ga", 0.1667, 0.3333, 0.1014], ["Ga", 0.3333, 0.6667, 0.1014], ["Ga", 0.3333, 0.1667, 0.1014], ["Ga", 0.5, 0.5, 0.1014], ["Ga", 0.6667, 0.8333, 0.1014], ["Ga", 0.5, 0.0, 0.1014], ["Ga", 0.6667, 0.3333, 0.1014], ["Ga", 0.8333, 0.6667, 0.1014], ["Ga", 0.8333, 0.1667, 0.1014], ["N", 0.1667, 0.6667, 0.1139], ["N", 0.3333, 1.0, 0.1139], ["N", 0.1667, 0.1667, 0.1139], ["N", 0.3333, 0.5, 0.1139], ["N", 0.5, 0.8333, 0.1139], ["N", 0.5, 0.3333, 0.1139], ["N", 0.6667, 0.6667, 0.1139], ["N", 0.8333, 1.0, 0.1139], ["N", 0.6667, 0.1667, 0.1139], ["N", 0.8333, 0.5, 0.1139], ["N", 0.0, 0.8333, 0.1139], ["N", 1.0, 0.3333, 0.1139], ["Ga", 0.1667, 0.6667, 0.1521], ["Ga", 0.3333, 1.0, 0.1521], ["Ga", 0.1667, 0.1667, 0.1521], ["Ga", 0.3333, 0.5, 0.1521], ["Ga", 0.5, 0.8333, 0.1521], ["Ga", 0.5, 0.3333, 0.1521], ["Ga", 0.6667, 0.6667, 0.1521], ["Ga", 0.8333, 1.0, 0.1521], ["Ga", 0.6667, 0.1667, 0.1521], ["Ga", 0.8333, 0.5, 0.1521], ["Ga", 0.0, 0.8333, 0.1521], ["Ga", 1.0, 0.3333, 0.1521], ["N", 0.0, 0.5, 0.1646], ["N", 0.1667, 0.8333, 0.1646], ["N", 0.0, 0.0, 0.1646], ["N", 0.1667, 0.3333, 0.1646], ["N", 0.3333, 0.6667, 0.1646], ["N", 0.3333, 0.1667, 0.1646], ["N", 0.5, 0.5, 0.1646], ["N", 0.6667, 0.8333, 0.1646], ["N", 0.5, 0.0, 0.1646], ["N", 0.6667, 0.3333, 0.1646], ["N", 0.8333, 0.6667, 0.1646], ["N", 0.8333, 0.1667, 0.1646], ["Ga", 0.0, 0.5, 0.2028], ["Ga", 0.1667, 0.8333, 0.2028], ["Ga", 0.0, 0.0, 0.2028], ["Ga", 0.1667, 0.3333, 0.2028], ["Ga", 0.3333, 0.6667, 0.2028], ["Ga", 0.3333, 0.1667, 0.2028], ["Ga", 0.5, 0.5, 0.2028], ["Ga", 0.6667, 0.8333, 0.2028], ["Ga", 0.5, 0.0, 0.2028], ["Ga", 0.6667, 0.3333, 0.2028], ["Ga", 0.8333, 0.6667, 0.2028], ["Ga", 0.8333, 0.1667, 0.2028], ["N", 0.1667, 0.6667, 0.2153], ["N", 0.3333, 1.0, 0.2153], ["N", 0.1667, 0.1667, 0.2153], ["N", 0.3333, 0.5, 0.2153], ["N", 0.5, 0.8333, 0.2153], ["N", 0.5, 0.3333, 0.2153], ["N", 0.6667, 0.6667, 0.2153], ["N", 0.8333, 1.0, 0.2153], ["N", 0.6667, 0.1667, 0.2153], ["N", 0.8333, 0.5, 0.2153], ["N", 0.0, 0.8333, 0.2153], ["N", 1.0, 0.3333, 0.2153], ["H", 0.3333, 1.0, 0.2352], ["H", 0.1667, 0.1667, 0.2352], ["H", 0.3333, 0.5, 0.2352], ["H", 0.5, 0.8333, 0.2352], ["H", 0.6667, 0.6667, 0.2352], ["H", 0.6667, 0.1667, 0.2352], ["H", 0.8333, 0.5, 0.2352], ["H", 0.0, 0.8333, 0.2352], ["H", 1.0, 0.3333, 0.2352], ["O", 0.4355, 0.9516, 0.9094], ["O", 0.2686, 0.8158, 0.6408], ["O", 0.9363, 0.6544, 0.9168], ["O", 0.4825, 0.7509, 0.6643], ["O", 0.8445, 0.6877, 0.5828], ["In", 0.4051, 0.2211, 0.8006], ["O", 0.0359, 0.3359, 0.9162], ["O", 0.5301, 0.0869, 0.586], ["O", 0.495, 0.1772, 0.739], ["In", 0.0702, 0.0584, 0.6315], ["O", 0.0305, 0.8398, 0.7088], ["O", 0.5311, 0.6669, 0.911], ["O", 0.2589, 0.2281, 0.7016], ["P", 0.0594, 0.9657, 0.7978], ["O", 0.1274, 0.9151, 0.6207], ["O", 0.2347, 0.442, 0.67], ["In", 0.8545, 0.4831, 0.9414], ["O", 0.2076, 0.6544, 0.9146], ["O", 0.7097, 0.8724, 0.7628], ["O", 0.5667, 0.3535, 0.7758], ["O", 0.1284, 0.2889, 0.966], ["O", 0.1279, 0.1423, 0.9262], ["O", 0.2971, 0.2075, 0.9669], ["In", 0.03, 0.845, 0.9374], ["O", 0.0148, 0.4892, 0.9638], ["P", 0.0869, 0.3239, 0.6639], ["O", 0.1786, 0.6402, 0.6947], ["In", 0.3315, 0.8159, 0.9396], ["O", 0.0636, 0.8121, 0.8605], ["O", 0.5038, 0.2237, 0.6233], ["O", 0.1227, 0.646, 0.7423], ["O", 0.4673, 0.2628, 0.6768], ["O", 0.2564, 0.1976, 0.6514], ["P", 0.8563, 0.9026, 0.7547], ["O", 0.9915, 0.4582, 0.8777], ["O", 0.4686, 0.3983, 0.7362], ["O", 0.0035, 0.975, 0.6714], ["O", 0.0577, 0.7853, 0.6636], ["O", 0.8477, 0.6767, 0.9632], ["In", 0.4942, 0.3328, 0.9451], ["O", 0.2187, 0.5358, 0.6199], ["O", 0.5384, 0.9803, 0.9633], ["O", 0.4043, 0.1222, 0.8821], ["O", 0.3303, 0.6595, 0.9635], ["O", 0.866, 0.8736, 0.9262], ["P", 0.0334, 0.9319, 0.8559], ["O", 0.9451, 0.4648, 0.5819], ["In", 0.8847, 0.0313, 0.902], ["In", 0.8504, 0.034, 0.6913], ["In", 0.5214, 0.4, 0.6434], ["O", 0.9087, 0.9992, 0.7312], ["O", 0.9848, 0.9184, 0.8255], ["In", 0.2712, 0.6492, 0.6582], ["O", 0.6735, 0.8553, 0.9659], ["O", 0.3979, 0.6208, 0.5828], ["P", 0.3118, 0.5015, 0.6018], ["O", 0.5121, 0.7315, 0.7131], ["In", 0.7769, 0.2992, 0.7131], ["O", 0.546, 0.5229, 0.9653], ["In", 0.0657, 0.793, 0.7471], ["P", 0.4575, 0.5079, 0.9071], ["P", 0.1486, 0.1679, 0.9547], ["In", 0.8229, 0.5344, 0.6067], ["P", 0.8507, 0.008, 0.5936], ["O", 0.2359, 0.5085, 0.729], ["O", 0.8752, 0.1902, 0.8828], ["In", 0.3536, 0.4428, 0.7095], ["O", 0.8086, 0.3334, 0.9125], ["P", 0.3617, 0.0376, 0.9071], ["O", 0.7146, 0.8897, 0.5829], ["In", 0.6878, 0.6941, 0.9394], ["P", 0.8239, 0.2923, 0.6557], ["P", 0.3092, 0.1811, 0.6783], ["P", 0.1307, 0.5547, 0.7202], ["P", 0.559, 0.343, 0.7463], ["O", 0.2472, 0.9911, 0.7449], ["O", 0.4023, 0.134, 0.9309], ["O", 0.7917, 0.1455, 0.661], ["O", 0.1847, 0.11, 0.8008], ["O", 0.989, 0.0179, 0.5831], ["O", 0.9948, 0.397, 0.6617], ["O", 0.9514, 0.9847, 0.7803], ["O", 0.3693, 0.1894, 0.5822], ["O", 0.1848, 0.8467, 0.9627], ["O", 0.4575, 0.3317, 0.8323], ["O", 0.3982, 0.4547, 0.6167], ["In", 0.0028, 0.3576, 0.6059], ["O", 0.0292, 0.6482, 0.6242], ["O", 0.1887, 0.3742, 0.5849], ["O", 0.7189, 0.8236, 0.6831], ["O", 0.0817, 0.8506, 0.7878], ["O", 0.0442, 0.0265, 0.9682], ["O", 0.3992, 0.449, 0.8802], ["O", 0.6971, 0.9911, 0.9249], ["O", 0.8204, 0.3286, 0.6271], ["O", 0.4334, 0.9261, 0.7462], ["O", 0.5779, 0.4734, 0.9143], ["O", 0.715, 0.5448, 0.6374], ["P", 0.3924, 0.033, 0.754], ["O", 0.4161, 0.0591, 0.7833], ["In", 0.0736, 0.6722, 0.888], ["O", 0.7267, 0.0934, 0.715], ["P", 0.0793, 0.9027, 0.6829], ["O", 0.9867, 0.4217, 0.718], ["O", 0.6346, 0.3465, 0.5828], ["O", 0.6721, 0.3462, 0.9634], ["O", 0.8666, 0.7712, 0.7525], ["O", 0.2009, 0.9264, 0.9092], ["P", 0.9276, 0.3329, 0.8967], ["In", 0.1851, 0.4896, 0.9387], ["In", 0.3501, 0.2549, 0.8644], ["O", 0.3415, 0.4324, 0.9279], ["O", 0.5223, 0.5628, 0.6835], ["O", 0.1557, 0.079, 0.859], ["O", 0.8631, 0.0013, 0.6229], ["O", 0.7039, 0.4062, 0.734], ["O", 0.0684, 0.2593, 0.6361], ["O", 0.863, 0.1527, 0.5849], ["In", 0.5997, 0.9117, 0.735], ["O", 0.3128, 0.8291, 0.5714], ["O", 0.2439, 0.0144, 0.6824], ["P", 0.6807, 0.9922, 0.9536], ["O", 0.802, 0.1216, 0.9664], ["P", 0.5067, 0.2064, 0.5943], ["P", 0.5628, 0.72, 0.6851], ["P", 0.1234, 0.7917, 0.6347], ["O", 0.9098, 0.9166, 0.8717], ["O", 0.0346, 0.2213, 0.6859], ["O", 0.7557, 0.3456, 0.6745]]}, "structure_after_r2scan": {"lattice_angstrom": [[9.567, 5.524, 0.0], [-9.567, 5.524, 0.0], [0.0, 0.0, 51.236]], "sites_fractional": [["Ga", 0.9914, 0.4935, 0.5474], ["Ga", 0.1818, 0.8283, 0.5477], ["Ga", 0.0053, 0.9986, 0.5461], ["Ga", 0.1715, 0.339, 0.5469], ["Ga", 0.3344, 0.6812, 0.5527], ["Ga", 0.3367, 0.1691, 0.5462], ["Ga", 0.5006, 0.5058, 0.5421], ["Ga", 0.6714, 0.8372, 0.5468], ["Ga", 0.4778, 0.9841, 0.5534], ["Ga", 0.6669, 0.333, 0.5467], ["Ga", 0.8386, 0.6674, 0.5486], ["Ga", 0.8319, 0.1626, 0.5469], ["N", 0.1587, 0.6516, 0.5346], ["N", 0.3349, 0.0056, 0.534], ["N", 0.1698, 0.1707, 0.5358], ["N", 0.3333, 0.5047, 0.5347], ["N", 0.5052, 0.8357, 0.5365], ["N", 0.5014, 0.3381, 0.5342], ["N", 0.6708, 0.6706, 0.5352], ["N", 0.839, 0.0007, 0.534], ["N", 0.665, 0.1631, 0.5366], ["N", 0.8295, 0.4982, 0.5343], ["N", 0.0106, 0.834, 0.536], ["N", 1.0, 0.3289, 0.5356], ["Ga", 0.166, 0.6643, 0.4973], ["Ga", 0.3344, 0.0002, 0.4969], ["Ga", 0.1673, 0.1674, 0.4971], ["Ga", 0.3319, 0.5016, 0.4968], ["Ga", 0.4995, 0.834, 0.4983], ["Ga", 0.5004, 0.333, 0.4962], ["Ga", 0.6688, 0.6687, 0.4966], ["Ga", 0.8338, 0.0004, 0.4965], ["Ga", 0.6652, 0.1646, 0.4982], ["Ga", 0.8331, 0.4999, 0.4969], ["Ga", 0.0025, 0.833, 0.4976], ["Ga", 0.9996, 0.3331, 0.4972], ["N", 0.0, 0.5, 0.4844], ["N", 0.1667, 0.8333, 0.4844], ["N", 0.0, 0.0, 0.4844], ["N", 0.1667, 0.3333, 0.4844], ["N", 0.3333, 0.6667, 0.4844], ["N", 0.3333, 0.1667, 0.4844], ["N", 0.5, 0.5, 0.4844], ["N", 0.6667, 0.8333, 0.4844], ["N", 0.5, 0.0, 0.4844], ["N", 0.6667, 0.3333, 0.4844], ["N", 0.8333, 0.6667, 0.4844], ["N", 0.8333, 0.1667, 0.4844], ["Ga", 0.0, 0.5, 0.4462], ["Ga", 0.1667, 0.8333, 0.4462], ["Ga", 0.0, 0.0, 0.4462], ["Ga", 0.1667, 0.3333, 0.4462], ["Ga", 0.3333, 0.6667, 0.4462], ["Ga", 0.3333, 0.1667, 0.4462], ["Ga", 0.5, 0.5, 0.4462], ["Ga", 0.6667, 0.8333, 0.4462], ["Ga", 0.5, 0.0, 0.4462], ["Ga", 0.6667, 0.3333, 0.4462], ["Ga", 0.8333, 0.6667, 0.4462], ["Ga", 0.8333, 0.1667, 0.4462], ["N", 0.1667, 0.6667, 0.4337], ["N", 0.3333, 1.0, 0.4337], ["N", 0.1667, 0.1667, 0.4337], ["N", 0.3333, 0.5, 0.4337], ["N", 0.5, 0.8333, 0.4337], ["N", 0.5, 0.3333, 0.4337], ["N", 0.6667, 0.6667, 0.4337], ["N", 0.8333, 1.0, 0.4337], ["N", 0.6667, 0.1667, 0.4337], ["N", 0.8333, 0.5, 0.4337], ["N", 0.0, 0.8333, 0.4337], ["N", 1.0, 0.3333, 0.4337], ["Ga", 0.1667, 0.6667, 0.3955], ["Ga", 0.3333, 1.0, 0.3955], ["Ga", 0.1667, 0.1667, 0.3955], ["Ga", 0.3333, 0.5, 0.3955], ["Ga", 0.5, 0.8333, 0.3955], ["Ga", 0.5, 0.3333, 0.3955], ["Ga", 0.6667, 0.6667, 0.3955], ["Ga", 0.8333, 1.0, 0.3955], ["Ga", 0.6667, 0.1667, 0.3955], ["Ga", 0.8333, 0.5, 0.3955], ["Ga", 0.0, 0.8333, 0.3955], ["Ga", 1.0, 0.3333, 0.3955], ["N", 0.0, 0.5, 0.383], ["N", 0.1667, 0.8333, 0.383], ["N", 0.0, 0.0, 0.383], ["N", 0.1667, 0.3333, 0.383], ["N", 0.3333, 0.6667, 0.383], ["N", 0.3333, 0.1667, 0.383], ["N", 0.5, 0.5, 0.383], ["N", 0.6667, 0.8333, 0.383], ["N", 0.5, 0.0, 0.383], ["N", 0.6667, 0.3333, 0.383], ["N", 0.8333, 0.6667, 0.383], ["N", 0.8333, 0.1667, 0.383], ["Ga", 0.0, 0.5, 0.3449], ["Ga", 0.1667, 0.8333, 0.3449], ["Ga", 0.0, 0.0, 0.3449], ["Ga", 0.1667, 0.3333, 0.3449], ["Ga", 0.3333, 0.6667, 0.3449], ["Ga", 0.3333, 0.1667, 0.3449], ["Ga", 0.5, 0.5, 0.3449], ["Ga", 0.6667, 0.8333, 0.3449], ["Ga", 0.5, 0.0, 0.3449], ["Ga", 0.6667, 0.3333, 0.3449], ["Ga", 0.8333, 0.6667, 0.3449], ["Ga", 0.8333, 0.1667, 0.3449], ["N", 0.1667, 0.6667, 0.3324], ["N", 0.3333, 1.0, 0.3324], ["N", 0.1667, 0.1667, 0.3324], ["N", 0.3333, 0.5, 0.3324], ["N", 0.5, 0.8333, 0.3324], ["N", 0.5, 0.3333, 0.3324], ["N", 0.6667, 0.6667, 0.3324], ["N", 0.8333, 1.0, 0.3324], ["N", 0.6667, 0.1667, 0.3324], ["N", 0.8333, 0.5, 0.3324], ["N", 0.0, 0.8333, 0.3324], ["N", 1.0, 0.3333, 0.3324], ["H", 0.3333, 1.0, 0.3125], ["H", 0.1667, 0.1667, 0.3125], ["H", 0.3333, 0.5, 0.3125], ["H", 0.5, 0.8333, 0.3125], ["H", 0.6667, 0.6667, 0.3125], ["H", 0.6667, 0.1667, 0.3125], ["H", 0.8333, 0.5, 0.3125], ["H", 0.0, 0.8333, 0.3125], ["H", 1.0, 0.3333, 0.3125], ["Ga", 0.0014, 0.5009, 0.9989], ["Ga", 0.1652, 0.8315, 0.9984], ["Ga", 0.0001, 0.9995, 0.0036], ["Ga", 0.1622, 0.3304, 0.0022], ["Ga", 0.3307, 0.665, 0.9986], ["Ga", 0.3277, 0.1688, 0.0021], ["Ga", 0.5032, 0.5044, 0.999], ["Ga", 0.6653, 0.8339, 0.0025], ["Ga", 0.5025, 0.0002, 1.0], ["Ga", 0.6678, 0.3363, 0.9991], ["Ga", 0.8325, 0.6672, 0.9989], ["Ga", 0.8317, 0.1658, 0.0011], ["N", 0.1667, 0.6673, 0.0123], ["N", 0.3346, 0.002, 0.0109], ["N", 0.1642, 0.1672, 0.0152], ["N", 0.3323, 0.4986, 0.0116], ["N", 0.4964, 0.8317, 0.0129], ["N", 0.4991, 0.3341, 0.012], ["N", 0.6682, 0.6693, 0.0129], ["N", 0.8332, 0.0002, 0.0136], ["N", 0.6652, 0.1682, 0.0124], ["N", 0.8344, 0.5016, 0.0119], ["N", 0.0006, 0.8319, 0.0125], ["N", 0.9966, 0.3323, 0.0128], ["Ga", 0.1666, 0.6666, 0.0501], ["Ga", 0.3333, 0.9996, 0.0502], ["Ga", 0.1666, 0.1672, 0.0523], ["Ga", 0.3339, 0.5006, 0.0502], ["Ga", 0.4986, 0.8326, 0.0508], ["Ga", 0.5007, 0.3341, 0.0504], ["Ga", 0.6674, 0.6667, 0.0508], ["Ga", 0.8333, 0.0003, 0.0515], ["Ga", 0.6661, 0.1673, 0.0506], ["Ga", 0.8339, 0.5004, 0.0501], ["Ga", 0.0001, 0.8318, 0.0506], ["Ga", 0.9993, 0.3337, 0.0508], ["N", 0.0, 0.5, 0.0632], ["N", 0.1667, 0.8333, 0.0632], ["N", 0.0, 0.0, 0.0632], ["N", 0.1667, 0.3333, 0.0632], ["N", 0.3333, 0.6667, 0.0632], ["N", 0.3333, 0.1667, 0.0632], ["N", 0.5, 0.5, 0.0632], ["N", 0.6667, 0.8333, 0.0632], ["N", 0.5, 0.0, 0.0632], ["N", 0.6667, 0.3333, 0.0632], ["N", 0.8333, 0.6667, 0.0632], ["N", 0.8333, 0.1667, 0.0632], ["Ga", 0.0, 0.5, 0.1014], ["Ga", 0.1667, 0.8333, 0.1014], ["Ga", 0.0, 0.0, 0.1014], ["Ga", 0.1667, 0.3333, 0.1014], ["Ga", 0.3333, 0.6667, 0.1014], ["Ga", 0.3333, 0.1667, 0.1014], ["Ga", 0.5, 0.5, 0.1014], ["Ga", 0.6667, 0.8333, 0.1014], ["Ga", 0.5, 0.0, 0.1014], ["Ga", 0.6667, 0.3333, 0.1014], ["Ga", 0.8333, 0.6667, 0.1014], ["Ga", 0.8333, 0.1667, 0.1014], ["N", 0.1667, 0.6667, 0.1139], ["N", 0.3333, 1.0, 0.1139], ["N", 0.1667, 0.1667, 0.1139], ["N", 0.3333, 0.5, 0.1139], ["N", 0.5, 0.8333, 0.1139], ["N", 0.5, 0.3333, 0.1139], ["N", 0.6667, 0.6667, 0.1139], ["N", 0.8333, 1.0, 0.1139], ["N", 0.6667, 0.1667, 0.1139], ["N", 0.8333, 0.5, 0.1139], ["N", 0.0, 0.8333, 0.1139], ["N", 1.0, 0.3333, 0.1139], ["Ga", 0.1667, 0.6667, 0.1521], ["Ga", 0.3333, 1.0, 0.1521], ["Ga", 0.1667, 0.1667, 0.1521], ["Ga", 0.3333, 0.5, 0.1521], ["Ga", 0.5, 0.8333, 0.1521], ["Ga", 0.5, 0.3333, 0.1521], ["Ga", 0.6667, 0.6667, 0.1521], ["Ga", 0.8333, 1.0, 0.1521], ["Ga", 0.6667, 0.1667, 0.1521], ["Ga", 0.8333, 0.5, 0.1521], ["Ga", 0.0, 0.8333, 0.1521], ["Ga", 1.0, 0.3333, 0.1521], ["N", 0.0, 0.5, 0.1646], ["N", 0.1667, 0.8333, 0.1646], ["N", 0.0, 0.0, 0.1646], ["N", 0.1667, 0.3333, 0.1646], ["N", 0.3333, 0.6667, 0.1646], ["N", 0.3333, 0.1667, 0.1646], ["N", 0.5, 0.5, 0.1646], ["N", 0.6667, 0.8333, 0.1646], ["N", 0.5, 0.0, 0.1646], ["N", 0.6667, 0.3333, 0.1646], ["N", 0.8333, 0.6667, 0.1646], ["N", 0.8333, 0.1667, 0.1646], ["Ga", 0.0, 0.5, 0.2028], ["Ga", 0.1667, 0.8333, 0.2028], ["Ga", 0.0, 0.0, 0.2028], ["Ga", 0.1667, 0.3333, 0.2028], ["Ga", 0.3333, 0.6667, 0.2028], ["Ga", 0.3333, 0.1667, 0.2028], ["Ga", 0.5, 0.5, 0.2028], ["Ga", 0.6667, 0.8333, 0.2028], ["Ga", 0.5, 0.0, 0.2028], ["Ga", 0.6667, 0.3333, 0.2028], ["Ga", 0.8333, 0.6667, 0.2028], ["Ga", 0.8333, 0.1667, 0.2028], ["N", 0.1667, 0.6667, 0.2153], ["N", 0.3333, 1.0, 0.2153], ["N", 0.1667, 0.1667, 0.2153], ["N", 0.3333, 0.5, 0.2153], ["N", 0.5, 0.8333, 0.2153], ["N", 0.5, 0.3333, 0.2153], ["N", 0.6667, 0.6667, 0.2153], ["N", 0.8333, 1.0, 0.2153], ["N", 0.6667, 0.1667, 0.2153], ["N", 0.8333, 0.5, 0.2153], ["N", 0.0, 0.8333, 0.2153], ["N", 1.0, 0.3333, 0.2153], ["H", 0.3333, 1.0, 0.2352], ["H", 0.1667, 0.1667, 0.2352], ["H", 0.3333, 0.5, 0.2352], ["H", 0.5, 0.8333, 0.2352], ["H", 0.6667, 0.6667, 0.2352], ["H", 0.6667, 0.1667, 0.2352], ["H", 0.8333, 0.5, 0.2352], ["H", 0.0, 0.8333, 0.2352], ["H", 1.0, 0.3333, 0.2352], ["O", 0.4193, 0.9441, 0.9085], ["O", 0.2648, 0.801, 0.6401], ["O", 0.9247, 0.653, 0.9165], ["O", 0.478, 0.7366, 0.6628], ["O", 0.8387, 0.6732, 0.5828], ["In", 0.3917, 0.1907, 0.8012], ["O", 0.0225, 0.3279, 0.9155], ["O", 0.5292, 0.0804, 0.5857], ["O", 0.4618, 0.1678, 0.7375], ["In", 0.0654, 0.0438, 0.6329], ["O", 0.0191, 0.8132, 0.709], ["O", 0.5289, 0.6621, 0.9098], ["O", 0.2607, 0.2199, 0.7026], ["P", 0.0433, 0.9444, 0.7978], ["O", 0.1215, 0.9007, 0.621], ["O", 0.2306, 0.4278, 0.6702], ["In", 0.8467, 0.4833, 0.9413], ["O", 0.1928, 0.6495, 0.9143], ["O", 0.6939, 0.8514, 0.7613], ["O", 0.5388, 0.3356, 0.7758], ["O", 0.1199, 0.2869, 0.9659], ["O", 0.1265, 0.1454, 0.9261], ["O", 0.2928, 0.2116, 0.9671], ["In", 0.0197, 0.8438, 0.9376], ["O", 0.0062, 0.4861, 0.9635], ["P", 0.0835, 0.3082, 0.6642], ["O", 0.1745, 0.6259, 0.6948], ["In", 0.3195, 0.8111, 0.9394], ["O", 0.0514, 0.8051, 0.8608], ["O", 0.4991, 0.2134, 0.6234], ["O", 0.1148, 0.63, 0.7423], ["O", 0.4638, 0.241, 0.6772], ["O", 0.2515, 0.1805, 0.6529], ["P", 0.8415, 0.8803, 0.7545], ["O", 0.9786, 0.4514, 0.877], ["O", 0.485, 0.4114, 0.734], ["O", 0.9968, 0.9558, 0.6723], ["O", 0.0578, 0.7717, 0.664], ["O", 0.8395, 0.6769, 0.963], ["In", 0.4877, 0.3278, 0.9448], ["O", 0.2151, 0.5236, 0.62], ["O", 0.5295, 0.9775, 0.9632], ["O", 0.397, 0.1324, 0.8854], ["O", 0.3216, 0.6562, 0.963], ["O", 0.8564, 0.873, 0.9258], ["P", 0.0248, 0.927, 0.8558], ["O", 0.9409, 0.452, 0.582], ["In", 0.8722, 0.0292, 0.9017], ["In", 0.8463, 0.0184, 0.6923], ["In", 0.5163, 0.3871, 0.6448], ["O", 0.9016, 0.9783, 0.7314], ["O", 0.9713, 0.9066, 0.8258], ["In", 0.2651, 0.6347, 0.6582], ["O", 0.6661, 0.8537, 0.9656], ["O", 0.3941, 0.6099, 0.5829], ["P", 0.3088, 0.4904, 0.6019], ["O", 0.4996, 0.7102, 0.7115], ["In", 0.7676, 0.2811, 0.7135], ["O", 0.5381, 0.5206, 0.9642], ["In", 0.049, 0.7696, 0.7479], ["P", 0.4455, 0.5023, 0.9061], ["P", 0.1441, 0.1684, 0.9546], ["In", 0.8172, 0.5207, 0.607], ["P", 0.8497, 0.9972, 0.5934], ["O", 0.2238, 0.4888, 0.729], ["O", 0.8585, 0.1851, 0.8822], ["In", 0.3508, 0.4359, 0.7094], ["O", 0.7981, 0.3331, 0.9123], ["P", 0.3516, 0.0364, 0.9088], ["O", 0.7132, 0.881, 0.5824], ["In", 0.6784, 0.6945, 0.9394], ["P", 0.8195, 0.2747, 0.6561], ["P", 0.3065, 0.1661, 0.6797], ["P", 0.1222, 0.539, 0.7201], ["P", 0.5466, 0.3316, 0.7465], ["O", 0.2249, 0.9706, 0.7457], ["O", 0.3982, 0.1221, 0.9342], ["O", 0.7882, 0.1283, 0.6616], ["O", 0.172, 0.0871, 0.7989], ["O", 0.9863, 0.0063, 0.5825], ["O", 0.9905, 0.3801, 0.6617], ["O", 0.9332, 0.9607, 0.7804], ["O", 0.3669, 0.1802, 0.582], ["O", 0.1727, 0.8383, 0.9627], ["O", 0.4494, 0.3073, 0.8322], ["O", 0.3936, 0.4407, 0.6164], ["In", 0.9987, 0.3447, 0.6062], ["O", 0.0237, 0.6347, 0.6242], ["O", 0.1852, 0.3651, 0.5847], ["O", 0.712, 0.8097, 0.6827], ["O", 0.0608, 0.8247, 0.7887], ["O", 0.0407, 0.0253, 0.9678], ["O", 0.3846, 0.4487, 0.879], ["O", 0.6841, 0.9876, 0.9247], ["O", 0.8145, 0.3088, 0.6274], ["O", 0.4207, 0.9222, 0.7402], ["O", 0.556, 0.4548, 0.9124], ["O", 0.7095, 0.5294, 0.6375], ["P", 0.3754, 0.0197, 0.752], ["O", 0.4106, 0.0397, 0.781], ["In", 0.0578, 0.6633, 0.8875], ["O", 0.7204, 0.0759, 0.7155], ["P", 0.0734, 0.8844, 0.6839], ["O", 0.9775, 0.4093, 0.7168], ["O", 0.6314, 0.3386, 0.5828], ["O", 0.6669, 0.3463, 0.9633], ["O", 0.8495, 0.7475, 0.7523], ["O", 0.1901, 0.9305, 0.9101], ["P", 0.9138, 0.3277, 0.8964], ["In", 0.1714, 0.4841, 0.9382], ["In", 0.3409, 0.2542, 0.8645], ["O", 0.3287, 0.4342, 0.9268], ["O", 0.5164, 0.5473, 0.6813], ["O", 0.1522, 0.0713, 0.8572], ["O", 0.8607, 0.9868, 0.6227], ["O", 0.6948, 0.3788, 0.7369], ["O", 0.0677, 0.2456, 0.6362], ["O", 0.8631, 0.1429, 0.5849], ["In", 0.5829, 0.8914, 0.7339], ["O", 0.3119, 0.8236, 0.5711], ["O", 0.2367, 0.999, 0.6846], ["P", 0.6715, 0.9901, 0.9535], ["O", 0.794, 0.1199, 0.9659], ["P", 0.5038, 0.198, 0.5944], ["P", 0.5564, 0.7043, 0.6836], ["P", 0.1192, 0.7777, 0.6348], ["O", 0.9046, 0.9198, 0.8715], ["O", 0.0318, 0.2042, 0.6859], ["O", 0.7506, 0.3283, 0.6747]]}, "definitions": "The barrier for holes is the channel's valence edge less the insulator's, and that for electrons is the insulator's conduction edge less the channel's. By our own rule, the glass's valence edge passes over one filled level for every 20 anions, which in oxides usually puts it 0.2 to 0.7 eV under the highest, and with nitrogen can put it further. Its conduction edge passes over up to as many empty levels that are spread over fewer than ten atoms.", "run_times": ["r²SCAN and HSE06 on the channel's crystal (4 atoms): 11 s on 16 vCPUs (Intel Xeon).", "melt, quench and vibrations of the glass with PET-MAD, 6 runs (114 atoms): 2,423 to 3,246 s each on 4 vCPUs (AMD EPYC).", "r²SCAN relaxation of the glass in the DFT code, 6 runs (114 atoms): 296 to 1,104 s each on 16 vCPUs (AMD EPYC, Intel Xeon).", "levels of the glass in the DFT code, once with HSE06 and twice with dielectric-dependent PBE0, 6 runs (114 atoms): 406 to 726 s each on 16 vCPUs (AMD EPYC, Intel Xeon).", "melt and quench of the insulator on the channel with PET-MAD, 10 runs (297 atoms): 1,198 to 2,196 s each on 16 vCPUs (AMD EPYC).", "r²SCAN relaxation of the stack in the DFT code, 10 runs (387 atoms): 437 to 771 s each on 16 vCPUs (AMD EPYC)."]}